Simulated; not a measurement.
{"formula": "CoNi2Sn4", "space_group": "R-3m", "property": "magnetic ground state among collinear orders", "method": {"name": "r²SCAN", "program": "dft", "known_error": "On metals of V to Ni other than oxides and halides in our tests, it told rightly whether a magnet has a net moment or is an antiferromagnet in 82 of 96, made strong magnets' net moments 14% too large on average, and gave moments to 13 of 22 that have no magnetic order. Its competing phases and elements may have used any of our builds. Put on one zero, their energies agreed within 0.13 meV per atom in nine of ten, but about one magnetic run in fifty ended in another state."}, "notes": ["The moments are spins alone, and a site's is that within a sphere whose radius is about 0.4 of its atom's shortest bond.", "The values with spin–orbit coupling rest on a further run, with no atom moved and the spins started along c. All the others leave it out.", "r²SCAN puts the magnetic metals Cr, Fe and Co too low in energy beside many of their compounds, so one that has been made can seem unstable, most of all where that element is among its competing phases. r²SCAN puts grey tin, the reference for Sn, about 0.1 eV per atom too far below white tin, the metal (against the real difference in Mehl et al., arXiv:2010.07168). So a metal's formation energy can be about 0.1 eV too high for each Sn atom, as our fit to measured intermetallics also finds, with a wide scatter. That changes its energy above the hull only where elemental Sn is a competing phase.", "Plain r²SCAN's moments in the antiferromagnetic metals that we tested were about right where the measured ones are large, but 1 to 2 μB too high where those are about 2 μB or less. Plain r²SCAN also gives moments, small or large, to many metals that have no magnetic order."], "caution": "Some of these results are doubtful; see the notes after them.", "values": {"magnetic_order": "antiferromagnetic", "kind_of_order_is_decided_in_this_method": true, "net_moment_μB_per_formula_unit": 0.0, "site_moments_μB": {"Co": [1.42, -1.42], "Ni": [0.08, -0.08]}, "with_spin_orbit": {"sizes_of_spin_moments_μB": {"Co": 1.44}}, "without_it_on_the_same_k_points": {"sizes_of_spin_moments_μB": {"Co": 1.45}}, "list_of_orders": [{"order": "the ground state's order (spins opposed in 2/3 of the Co–Co pairs at 4.15 Å, 2/3 at 7.18 Å and 1/3 at 8.98 Å)", "energy_meV_per_magnetic_atom": -34}, {"order": "spins opposed in 2/3 of the Co–Co pairs at 4.15 Å, 2/3 at 7.18 Å and 2/3 at 8.98 Å", "energy_meV_per_magnetic_atom": -18.3}, {"order": "spins opposed in 2/3 of the Co–Co pairs at 4.15 Å, 1/3 at 7.18 Å and 2/3 at 8.98 Å", "energy_meV_per_magnetic_atom": -5.9}, {"order": "parallel spins", "energy_meV_per_magnetic_atom": 0}]}, "structure": {"cell": {"a": 4.146, "c": 25.939}, "sites": [["Co", "3a", 0, 0, 0], ["Ni", "6c", 0, 0, 0.0942], ["Sn", "6c", 0, 0, 0.2017], ["Sn", "6c", 0, 0, 0.3797]], "relaxed_in": "r²SCAN", "starting_structure": "a calculated one from the Alexandria database"}, "ground_state": {"method": "r²SCAN", "program": "dft", "energy_above_hull_meV_per_atom": 58}, "notes_on_the_results": {"notes": ["By their coarse meshes of k-points, the list's energies can be several meV off.", "Another structure of this formula, one from Alexandria in space group C2/m, lies 12 meV per atom below the crystal.", "Spins are opposed in 2/3 of the Co–Co pairs at 4.15 Å. The spins form alternating (101) layers, 3.6 Å apart.", "This is the lowest state found from six collinear starts. The list's distances and energies, per Co, are from rougher runs with fewer k-points, on the structure relaxed from parallel spins. With the two compared states relaxed and with the full k-points, this state lies 28 meV per Co below parallel spins. The list leaves out further states, from +33 up."]}}